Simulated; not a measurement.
{"formula": "Zr4TaRu5", "space_group": "P4/mmm", "property": "orbital make-up of the electronic states", "method": {"name": "r²SCAN, with Löwdin's projections of the states", "program": "our DFT code", "known_error": "In our tests on 61 crystals, our DFT code and VASP agreed within 0.05 eV on a centre and 1 point on a share nine times in ten, but another choice of orbitals often changes a share by 10 to 60% of itself, and typically moves a centre by 0.1 eV, or by 0.3 for an early metal's d and 0.7 for a metal's p."}, "notes": ["Our DFT code projects the states on free atoms' orbitals, made orthogonal by Löwdin's method, and our own script averages over energy, so counts and shares are approximate.", "A shell's centre is the mean energy of the middle 80% of its filled states, over all its element's atoms, and its marks are the means around their 10% and 90% points. Its count includes its share of the bonds, so a formally empty shell has one too.", "Energies are from the Fermi level, and states are counted down to −12 eV, or −17 for Zr 4d and Ta 5d. A shell may have gaps between its marks, so its centre is a mean and needn't be a level. Weight in a distant band can pull a mark far out, and the centre too.", "Densities of states are of both spins, and are converged to about 5%, except beside narrow peaks and in dips. Those at the Fermi level are averaged over about 0.1 eV, so beside a steep edge they take in its tail.", "The rest of the states lies in shells that aren't named, such as most elements' outer s, or in no orbital, as between the atoms. Most metals' empty p shells aren't projected on, so their neighbours' counts and shares take in part of that weight.", "These states are calculated without spin–orbit coupling, which would split Ta 5d."], "structure": {"cell": {"a": 3.236, "c": 16.208}, "sites": [["Zr", "2g", 0, 0, 0.1983], ["Zr", "2g", 0, 0, 0.3993], ["Ta", "1a", 0, 0, 0], ["Ru", "1d", 0.5, 0.5, 0.5], ["Ru", "2h", 0.5, 0.5, 0.0935], ["Ru", "2h", 0.5, 0.5, 0.2975]], "relaxed_in": "r²SCAN", "starting_structure": "a calculated one from the Alexandria database"}, "values": {"filled_shells": {"Zr 4d": {"electrons_per_atom": 2.9, "centre_eV": -3.15, "lower_mark_eV": -4.7, "upper_mark_eV": -1.2}, "Ta 5d": {"electrons_per_atom": 3.7, "centre_eV": -3.7, "lower_mark_eV": -5.4, "upper_mark_eV": -1.3}, "Ru 4d": {"electrons_per_atom": 7.4, "centre_eV": -3.13, "lower_mark_eV": -4.7, "upper_mark_eV": -1.7}}, "states_at_the_fermi_level_per_eV_per_atom": 0.45, "mean_states_per_eV_per_atom_in_ranges_from_the_fermi_level": {"−1.5 to 0 eV": 0.33, "−0.3 to 0 eV": 0.3, "0 to 0.3 eV": 0.67, "0 to 1.5 eV": 1.21}, "shares_at_the_fermi_level_percent": {"Ru 4d": 53, "Zr 4d": 25, "Ta 5d": 14, "the rest": 9}, "states_at_the_fermi_level_per_eV_per_atom_of_its_element": {"Zr 4d": 0.27, "Ta 5d": 0.61, "Ru 4d": 0.47}}, "ground_state": {"method": "r²SCAN", "program": "our DFT code", "energy_above_hull_meV_per_atom": 19, "magnetic_order": "none"}, "notes_on_the_results": {"notes": ["Within 1.5 eV of the Fermi level the density of states, per eV and atom and averaged over about 0.1 eV, is highest (1.48) at +0.70 eV. Within 1.5 eV of the Fermi level it is lowest (0.25) at −0.35 eV."]}, "run_times": {"this_property": ["Our DFT code, r²SCAN single point with density of states (10 atoms, 363 k-points, 1,600-point k-mesh for the density of states): 19 s on 16 vCPUs (AMD EPYC)."]}}